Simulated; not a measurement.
{"material": "amorphous Sr₀.₇Ti₀.₃O₁.₃ on 3C-SiC", "family": "amorphous insulators on silicon, germanium and other cubic channels", "design": {"channel": "3C-SiC", "host": "Sr", "guest": "Ti", "share": 0.3, "nitrogen": 0}, "what": "one periodic stack of amorphous Sr₀.₇Ti₀.₃O₁.₃ and 3C-SiC(001), with two interfaces", "formula": "Sr25Ti11C60O67Si70", "method": "A stack is periodic, with two abrupt interfaces on 3C-SiC(001), and has no native oxide, interlayer, hydrogen or fixed charge. Both of the channel's faces end in Si. The insulator has just enough extra anions to take the electrons of the faces' cut bonds. The insulator was melted and quenched between the faces by the learned potential PET-MAD, with every mass set to 25 u, under restraints that keep the channel whole, its back bonds free of anions, the anions apart and the film unpolarised. Then r²SCAN relaxed it for up to about eight steps at one k-point, with the channel's inner planes held, and lined up the two sides by the potentials at their atoms. The insulator's edges are medians over 6 cells of the glass alone, which PET-MAD quenched and r²SCAN relaxed. They are from PBE0 with 1/ε∞ of exact exchange, in one snapshot of PET-MAD's zero-point and 300 K vibrations. The channel's edges are HSE06's at r²SCAN's lattice, with the valence edge raised as spin–orbit coupling raises r²SCAN's. The code is our DFT code, but for the channel's lattice and spin–orbit shift and the glass's ε∞, which are VASP's.", "check_against_measurements": {"summary": "This method failed its check, against internal photoemission from one group on 12 channels and photoemission from seven groups on silicon. Between channels, a change in the insulator's conduction edge over the channel's valence edge was 0.68 eV off (root mean square), where 0.5 was allowed and predicting no change gives 0.70. A change of insulator was 0.69 eV off for electrons, against 0.64, and 0.87 for holes, against 0.92. Without silica, both were about twice as far off as predicting no change. Against internal photoemission, the conduction edges of insulators other than silica lay 0.5 eV too low on silicon, on average, and 0.5 eV too high on germanium. Barriers for holes were 0.7 eV too high on average, and Al₂O₃'s and HfO₂'s on silicon 0.9 to 2.3 eV too high. Nine of the alloy channels weren't compared, SiGe among them. The channel's gap, which the barrier for electrons subtracts, is unchecked, as are the density, the permittivity and the bonds.", "properties": {}}, "caveats": ["The potential feels no long-range field, and it sets where the ions near the interface end up, and so the interface's dipole. Melting eight pairs again in r²SCAN moved their mean barriers by up to 0.7 eV, and the standard errors leave that out.", "A stack has a gap if r²SCAN gives it over 0.3 eV at its one k-point. The others are averaged in, and the mean is unsound if they are the majority.", "By our own rule, a cell is partly crystallised if its cations' strongest Bragg peak is over half a perfect crystal's. Glassy ones have 0.15 to 0.4 of it, and some lie between.", "The hybrid's gaps of these glasses can miss those of real films by about 2 eV either way. Silica's is 9.9 eV against a measured 8.9 (Afanas'ev and Stesmans, 2000)."], "this_stack": {"electron_barrier_ev": 3.15, "hole_barrier_ev": 0.085, "r2scan_gap_at_one_k_point_ev": 1.085}, "mean_of_all_stacks": {"electron_barrier_ev": 2.856, "hole_barrier_ev": 0.379, "percent_with_a_gap": 100.0}, "partly_crystallised": false, "strongest_bragg_peak_of_the_cations": 0.384, "mean_atom_of_the_channel_faces": {"bonds_to_insulator_anions": 2.0, "bonds_to_insulator_cations": 0.0, "bonds_along_the_face": 0.0, "share_with_under_four_bonds": 0.0}, "largest_force_left_ev_angstrom": 0.07, "quench_ps": 14.1, "structure_from_learned_potential": {"lattice_angstrom": [[8.708, 4.354, 0.0], [-4.354, 8.708, 0.0], [0.0, 0.0, 33.867]], "sites_fractional": [["Si", 0.0039, 0.0004, 0.3839], ["Si", 0.2925, 0.1002, 0.3842], ["Si", 0.222, 0.4095, 0.3911], ["Si", 0.5094, 0.5043, 0.3799], ["Si", 0.4328, 0.8174, 0.3918], ["Si", 0.7181, 0.9067, 0.3794], ["Si", 0.5764, 0.1921, 0.381], ["Si", 0.8622, 0.2939, 0.3919], ["Si", 0.7858, 0.597, 0.3808], ["Si", 0.0745, 0.6895, 0.3903], ["C", 0.2474, 0.2552, 0.3554], ["C", 0.3531, 0.9487, 0.3556], ["C", 0.4524, 0.661, 0.3548], ["C", 0.5456, 0.3485, 0.3507], ["C", 0.6481, 0.0505, 0.3509], ["C", 0.7522, 0.7506, 0.3502], ["C", 0.8442, 0.4424, 0.3546], ["C", 0.9446, 0.1552, 0.3567], ["C", 0.051, 0.8454, 0.3554], ["C", 0.1483, 0.5495, 0.3569], ["Si", 0.0968, 0.2046, 0.3228], ["Si", 0.2024, 0.8962, 0.3225], ["Si", 0.2976, 0.6041, 0.323], ["Si", 0.3944, 0.3002, 0.3203], ["Si", 0.4974, 0.9981, 0.3203], ["Si", 0.5988, 0.7027, 0.32], ["Si", 0.6986, 0.3971, 0.3201], ["Si", 0.8006, 0.1029, 0.3207], ["Si", 0.9042, 0.7992, 0.3202], ["Si", 0.0005, 0.4961, 0.3228], ["C", 0.15, 0.05, 0.2893], ["C", 0.45, 0.15, 0.2893], ["C", 0.35, 0.45, 0.2893], ["C", 0.65, 0.55, 0.2893], ["C", 0.55, 0.85, 0.2893], ["C", 0.85, 0.95, 0.2893], ["C", 0.75, 0.25, 0.2893], ["C", 0.05, 0.35, 0.2893], ["C", 0.95, 0.65, 0.2893], ["C", 0.25, 0.75, 0.2893], ["Si", 0.0, 0.0, 0.2571], ["Si", 0.3, 0.1, 0.2571], ["Si", 0.2, 0.4, 0.2571], ["Si", 0.5, 0.5, 0.2571], ["Si", 0.4, 0.8, 0.2571], ["Si", 0.7, 0.9, 0.2571], ["Si", 0.6, 0.2, 0.2571], ["Si", 0.9, 0.3, 0.2571], ["Si", 0.8, 0.6, 0.2571], ["Si", 0.1, 0.7, 0.2571], ["C", 0.25, 0.25, 0.225], ["C", 0.35, 0.95, 0.225], ["C", 0.45, 0.65, 0.225], ["C", 0.55, 0.35, 0.225], ["C", 0.65, 0.05, 0.225], ["C", 0.75, 0.75, 0.225], ["C", 0.85, 0.45, 0.225], ["C", 0.95, 0.15, 0.225], ["C", 0.05, 0.85, 0.225], ["C", 0.15, 0.55, 0.225], ["Si", 0.1, 0.2, 0.1928], ["Si", 0.2, 0.9, 0.1928], ["Si", 0.3, 0.6, 0.1928], ["Si", 0.4, 0.3, 0.1928], ["Si", 0.5, 1.0, 0.1928], ["Si", 0.6, 0.7, 0.1928], ["Si", 0.7, 0.4, 0.1928], ["Si", 0.8, 0.1, 0.1928], ["Si", 0.9, 0.8, 0.1928], ["Si", 1.0, 0.5, 0.1928], ["C", 0.15, 0.05, 0.1607], ["C", 0.45, 0.15, 0.1607], ["C", 0.35, 0.45, 0.1607], ["C", 0.65, 0.55, 0.1607], ["C", 0.55, 0.85, 0.1607], ["C", 0.85, 0.95, 0.1607], ["C", 0.75, 0.25, 0.1607], ["C", 0.05, 0.35, 0.1607], ["C", 0.95, 0.65, 0.1607], ["C", 0.25, 0.75, 0.1607], ["Si", 0.0, 0.0, 0.1286], ["Si", 0.3, 0.1, 0.1286], ["Si", 0.2, 0.4, 0.1286], ["Si", 0.5, 0.5, 0.1286], ["Si", 0.4, 0.8, 0.1286], ["Si", 0.7, 0.9, 0.1286], ["Si", 0.6, 0.2, 0.1286], ["Si", 0.9, 0.3, 0.1286], ["Si", 0.8, 0.6, 0.1286], ["Si", 0.1, 0.7, 0.1286], ["C", 0.25, 0.25, 0.0964], ["C", 0.35, 0.95, 0.0964], ["C", 0.45, 0.65, 0.0964], ["C", 0.55, 0.35, 0.0964], ["C", 0.65, 0.05, 0.0964], ["C", 0.75, 0.75, 0.0964], ["C", 0.85, 0.45, 0.0964], ["C", 0.95, 0.15, 0.0964], ["C", 0.05, 0.85, 0.0964], ["C", 0.15, 0.55, 0.0964], ["Si", 0.1029, 0.1973, 0.0649], ["Si", 0.2036, 0.9006, 0.0631], ["Si", 0.3, 0.6025, 0.0654], ["Si", 0.3982, 0.3012, 0.0659], ["Si", 0.4955, 0.9996, 0.0632], ["Si", 0.603, 0.7022, 0.0625], ["Si", 0.7028, 0.4003, 0.0656], ["Si", 0.7999, 0.0953, 0.0653], ["Si", 0.896, 0.7975, 0.0628], ["Si", 0.9984, 0.5006, 0.065], ["C", 0.1556, 0.0509, 0.0296], ["C", 0.4439, 0.1561, 0.0328], ["C", 0.3506, 0.4525, 0.0342], ["C", 0.6596, 0.5463, 0.0309], ["C", 0.5447, 0.8523, 0.028], ["C", 0.8446, 0.9484, 0.03], ["C", 0.7518, 0.2479, 0.0352], ["C", 0.051, 0.3494, 0.0346], ["C", 0.9473, 0.6449, 0.0297], ["C", 0.2519, 0.7472, 0.0311], ["Si", 0.0013, 0.9947, 0.001], ["Si", 0.2969, 0.1316, 0.996], ["Si", 0.1961, 0.4141, 0.0045], ["Si", 0.5054, 0.4907, 0.0043], ["Si", 0.402, 0.7719, 0.9956], ["Si", 0.6858, 0.9275, 0.9953], ["Si", 0.5979, 0.209, 0.0058], ["Si", 0.9067, 0.2793, 0.005], ["Si", 0.8121, 0.5669, 0.9943], ["Si", 0.0988, 0.7037, 0.0008], ["Sr", 0.6911, 0.6606, 0.5603], ["O", 0.9127, 0.6484, 0.4079], ["O", 0.7116, 0.7052, 0.7886], ["Ti", 0.6538, 0.5829, 0.7522], ["O", 0.0841, 0.2177, 0.8731], ["Sr", 0.2751, 0.0757, 0.6015], ["O", 0.5213, 0.0129, 0.7708], ["O", 0.0474, 0.8481, 0.977], ["O", 0.6116, 0.2918, 0.7032], ["O", 0.595, 0.8557, 0.4075], ["O", 0.4623, 0.6207, 0.9772], ["O", 0.1012, 0.5583, 0.6375], ["Ti", 0.5875, 0.1758, 0.6619], ["O", 0.4217, 0.1188, 0.8794], ["Sr", 0.6458, 0.538, 0.6604], ["O", 0.8597, 0.037, 0.8402], ["O", 0.6146, 0.9961, 0.6722], ["O", 0.135, 0.5191, 0.7335], ["O", 0.3027, 0.305, 0.8192], ["O", 0.4862, 0.0949, 0.5529], ["O", 0.2276, 0.1743, 0.7229], ["Sr", 0.6601, 0.3605, 0.4763], ["O", 0.1476, 0.5541, 0.9768], ["O", 0.5045, 0.5735, 0.5996], ["O", 0.6193, 0.0365, 0.4822], ["O", 0.9538, 0.1422, 0.9785], ["Sr", 0.7559, 0.8244, 0.4734], ["Ti", 0.3815, 0.9551, 0.9097], ["Sr", 0.8418, 0.9706, 0.6425], ["O", 0.1559, 0.3948, 0.433], ["Sr", 0.9754, 0.1392, 0.4841], ["O", 0.3823, 0.4597, 0.4078], ["Ti", 0.9458, 0.6176, 0.6147], ["O", 0.8659, 0.4097, 0.9777], ["O", 0.8257, 0.4872, 0.5997], ["Sr", 0.6394, 0.9146, 0.8233], ["O", 0.6284, 0.4246, 0.781], ["Sr", 0.3293, 0.636, 0.8974], ["O", 0.1727, 0.5062, 0.5177], ["Sr", 0.4541, 0.8844, 0.7144], ["O", 0.2389, 0.8491, 0.5428], ["O", 0.4381, 0.1471, 0.4078], ["Sr", 0.3619, 0.0015, 0.4918], ["O", 0.9201, 0.3263, 0.8062], ["Sr", 0.5346, 0.3328, 0.5806], ["O", 0.7739, 0.2208, 0.5303], ["Sr", 0.8207, 0.2975, 0.7409], ["Sr", 0.02, 0.4328, 0.9127], ["O", 0.9832, 0.9603, 0.703], ["O", 0.2656, 0.335, 0.5772], ["O", 0.4402, 0.3975, 0.5089], ["O", 0.2346, 0.2809, 0.9783], ["Sr", 0.9939, 0.6953, 0.7094], ["Sr", 0.268, 0.6156, 0.5831], ["Ti", 0.2763, 0.2419, 0.8671], ["Sr", 0.0026, 0.8445, 0.8728], ["O", 0.0778, 0.1796, 0.6496], ["O", 0.2558, 0.9427, 0.6665], ["Sr", 0.3286, 0.5999, 0.4685], ["Sr", 0.1289, 0.4661, 0.7996], ["O", 0.7804, 0.745, 0.8745], ["O", 0.7053, 0.2376, 0.4078], ["O", 0.3427, 0.8208, 0.9543], ["O", 0.8004, 0.5355, 0.7208], ["O", 0.1419, 0.6952, 0.4322], ["O", 0.5824, 0.557, 0.8958], ["O", 0.3103, 0.3837, 0.8986], ["Ti", 0.0524, 0.8752, 0.5442], ["O", 0.1985, 0.1836, 0.5056], ["O", 0.4272, 0.2324, 0.6401], ["O", 0.373, 0.816, 0.4354], ["O", 0.729, 0.8988, 0.5463], ["O", 0.8431, 0.7202, 0.6474], ["O", 0.6473, 0.5478, 0.4065], ["Ti", 0.2664, 0.3445, 0.5248], ["O", 0.5523, 0.3488, 0.9797], ["Ti", 0.9123, 0.2102, 0.8482], ["O", 0.8562, 0.9522, 0.4074], ["Sr", 0.2224, 0.3804, 0.6794], ["O", 0.3559, 0.0731, 0.9559], ["O", 0.5169, 0.8349, 0.8916], ["Sr", 0.5687, 0.3072, 0.9075], ["O", 0.2393, 0.8929, 0.8849], ["O", 0.6931, 0.85, 0.9548], ["O", 0.7227, 0.2069, 0.6249], ["Sr", 0.9386, 0.264, 0.5923], ["Sr", 0.4433, 0.2335, 0.7625], ["O", 0.0231, 0.0273, 0.573], ["Ti", 0.6653, 0.7162, 0.9127], ["O", 0.9051, 0.3268, 0.4366], ["Sr", 0.9853, 0.5384, 0.473], ["O", 0.5279, 0.6426, 0.7166], ["O", 0.1466, 0.0516, 0.4089], ["O", 0.7991, 0.6235, 0.9505], ["O", 0.9879, 0.7157, 0.5697], ["O", 0.8061, 0.3129, 0.8816], ["Sr", 0.7581, 0.5231, 0.8379], ["O", 0.986, 0.8959, 0.4946], ["Ti", 0.6576, 0.0639, 0.5333], ["Ti", 0.1356, 0.0597, 0.6892], ["O", 0.6463, 0.0847, 0.9776], ["O", 0.7455, 0.5854, 0.4943], ["O", 0.0813, 0.6015, 0.8648]]}, "structure_after_r2scan": {"lattice_angstrom": [[8.708, 4.354, 0.0], [-4.354, 8.708, 0.0], [0.0, 0.0, 33.867]], "sites_fractional": [["Si", 0.0045, 0.9993, 0.383], ["Si", 0.2945, 0.1, 0.3838], ["Si", 0.2233, 0.4019, 0.3915], ["Si", 0.5066, 0.5046, 0.3814], ["Si", 0.4304, 0.82, 0.3907], ["Si", 0.7161, 0.9062, 0.3802], ["Si", 0.5791, 0.1927, 0.3813], ["Si", 0.8636, 0.2974, 0.391], ["Si", 0.7876, 0.5976, 0.3816], ["Si", 0.0796, 0.6841, 0.3906], ["C", 0.2507, 0.2535, 0.3544], ["C", 0.3539, 0.9499, 0.3544], ["C", 0.452, 0.6605, 0.355], ["C", 0.545, 0.3496, 0.3513], ["C", 0.6486, 0.0504, 0.3509], ["C", 0.7522, 0.7505, 0.3506], ["C", 0.8438, 0.4445, 0.354], ["C", 0.9458, 0.1557, 0.3562], ["C", 0.0534, 0.8433, 0.3555], ["C", 0.1485, 0.5451, 0.3569], ["Si", 0.0985, 0.2046, 0.3228], ["Si", 0.2029, 0.8963, 0.3225], ["Si", 0.2977, 0.6027, 0.3234], ["Si", 0.3957, 0.3003, 0.3205], ["Si", 0.4985, 0.9987, 0.3203], ["Si", 0.5988, 0.7027, 0.3206], ["Si", 0.698, 0.3977, 0.3205], ["Si", 0.8008, 0.1031, 0.321], ["Si", 0.9043, 0.7983, 0.3207], ["Si", 0.0004, 0.496, 0.323], ["C", 0.15, 0.05, 0.2893], ["C", 0.45, 0.15, 0.2893], ["C", 0.35, 0.45, 0.2893], ["C", 0.65, 0.55, 0.2893], ["C", 0.55, 0.85, 0.2893], ["C", 0.85, 0.95, 0.2893], ["C", 0.75, 0.25, 0.2893], ["C", 0.05, 0.35, 0.2893], ["C", 0.95, 0.65, 0.2893], ["C", 0.25, 0.75, 0.2893], ["Si", 0.0, 0.0, 0.2571], ["Si", 0.3, 0.1, 0.2571], ["Si", 0.2, 0.4, 0.2571], ["Si", 0.5, 0.5, 0.2571], ["Si", 0.4, 0.8, 0.2571], ["Si", 0.7, 0.9, 0.2571], ["Si", 0.6, 0.2, 0.2571], ["Si", 0.9, 0.3, 0.2571], ["Si", 0.8, 0.6, 0.2571], ["Si", 0.1, 0.7, 0.2571], ["C", 0.25, 0.25, 0.225], ["C", 0.35, 0.95, 0.225], ["C", 0.45, 0.65, 0.225], ["C", 0.55, 0.35, 0.225], ["C", 0.65, 0.05, 0.225], ["C", 0.75, 0.75, 0.225], ["C", 0.85, 0.45, 0.225], ["C", 0.95, 0.15, 0.225], ["C", 0.05, 0.85, 0.225], ["C", 0.15, 0.55, 0.225], ["Si", 0.1, 0.2, 0.1928], ["Si", 0.2, 0.9, 0.1928], ["Si", 0.3, 0.6, 0.1928], ["Si", 0.4, 0.3, 0.1928], ["Si", 0.5, 1.0, 0.1928], ["Si", 0.6, 0.7, 0.1928], ["Si", 0.7, 0.4, 0.1928], ["Si", 0.8, 0.1, 0.1928], ["Si", 0.9, 0.8, 0.1928], ["Si", 1.0, 0.5, 0.1928], ["C", 0.15, 0.05, 0.1607], ["C", 0.45, 0.15, 0.1607], ["C", 0.35, 0.45, 0.1607], ["C", 0.65, 0.55, 0.1607], ["C", 0.55, 0.85, 0.1607], ["C", 0.85, 0.95, 0.1607], ["C", 0.75, 0.25, 0.1607], ["C", 0.05, 0.35, 0.1607], ["C", 0.95, 0.65, 0.1607], ["C", 0.25, 0.75, 0.1607], ["Si", 0.0, 0.0, 0.1286], ["Si", 0.3, 0.1, 0.1286], ["Si", 0.2, 0.4, 0.1286], ["Si", 0.5, 0.5, 0.1286], ["Si", 0.4, 0.8, 0.1286], ["Si", 0.7, 0.9, 0.1286], ["Si", 0.6, 0.2, 0.1286], ["Si", 0.9, 0.3, 0.1286], ["Si", 0.8, 0.6, 0.1286], ["Si", 0.1, 0.7, 0.1286], ["C", 0.25, 0.25, 0.0964], ["C", 0.35, 0.95, 0.0964], ["C", 0.45, 0.65, 0.0964], ["C", 0.55, 0.35, 0.0964], ["C", 0.65, 0.05, 0.0964], ["C", 0.75, 0.75, 0.0964], ["C", 0.85, 0.45, 0.0964], ["C", 0.95, 0.15, 0.0964], ["C", 0.05, 0.85, 0.0964], ["C", 0.15, 0.55, 0.0964], ["Si", 0.103, 0.1977, 0.0647], ["Si", 0.204, 0.9007, 0.0628], ["Si", 0.3004, 0.6027, 0.065], ["Si", 0.3981, 0.301, 0.0657], ["Si", 0.4956, 0.9993, 0.063], ["Si", 0.603, 0.7018, 0.0621], ["Si", 0.7033, 0.4003, 0.0652], ["Si", 0.7999, 0.0959, 0.0652], ["Si", 0.8965, 0.7975, 0.0628], ["Si", 0.9983, 0.5002, 0.0648], ["C", 0.1554, 0.0517, 0.0299], ["C", 0.4438, 0.156, 0.0329], ["C", 0.3506, 0.4521, 0.0344], ["C", 0.6602, 0.5462, 0.0307], ["C", 0.5452, 0.8518, 0.0282], ["C", 0.8457, 0.9489, 0.0308], ["C", 0.7515, 0.2476, 0.0351], ["C", 0.0506, 0.3492, 0.0347], ["C", 0.9479, 0.6449, 0.0301], ["C", 0.2532, 0.7477, 0.0308], ["Si", 0.0013, 0.9947, 0.0013], ["Si", 0.2967, 0.1318, 0.9961], ["Si", 0.1961, 0.4134, 0.0045], ["Si", 0.5052, 0.4903, 0.0043], ["Si", 0.4033, 0.7724, 0.9947], ["Si", 0.6886, 0.9262, 0.9964], ["Si", 0.5974, 0.2077, 0.0056], ["Si", 0.9064, 0.2792, 0.0047], ["Si", 0.815, 0.5672, 0.9941], ["Si", 0.0991, 0.7037, 0.0011], ["Sr", 0.7179, 0.6743, 0.5605], ["O", 0.9169, 0.649, 0.4082], ["O", 0.6998, 0.721, 0.7932], ["Ti", 0.665, 0.6068, 0.753], ["O", 0.1115, 0.2362, 0.8714], ["Sr", 0.3308, 0.0826, 0.597], ["O", 0.5549, 0.0313, 0.7712], ["O", 0.0489, 0.8486, 0.9781], ["O", 0.682, 0.3142, 0.695], ["O", 0.5915, 0.8555, 0.4077], ["O", 0.4623, 0.6197, 0.9774], ["O", 0.1252, 0.5495, 0.6349], ["Ti", 0.647, 0.1829, 0.6581], ["O", 0.4458, 0.1287, 0.8818], ["Sr", 0.6664, 0.5581, 0.662], ["O", 0.8873, 0.0492, 0.8395], ["O", 0.6705, 0.0067, 0.673], ["O", 0.1158, 0.4657, 0.7293], ["O", 0.3386, 0.31, 0.8178], ["O", 0.5309, 0.1154, 0.5482], ["O", 0.2911, 0.1435, 0.7158], ["Sr", 0.6852, 0.373, 0.476], ["O", 0.1474, 0.554, 0.9775], ["O", 0.5392, 0.5811, 0.6], ["O", 0.6599, 0.0339, 0.4802], ["O", 0.9531, 0.141, 0.9789], ["Sr", 0.8034, 0.8316, 0.4737], ["Ti", 0.3977, 0.9622, 0.9098], ["Sr", 0.8878, 0.9644, 0.6378], ["O", 0.1564, 0.3503, 0.4308], ["Sr", 0.0324, 0.159, 0.4754], ["O", 0.3772, 0.4633, 0.4091], ["Ti", 0.9783, 0.6099, 0.6071], ["O", 0.8651, 0.4089, 0.9775], ["O", 0.8622, 0.481, 0.5897], ["Sr", 0.6578, 0.9361, 0.8255], ["O", 0.6556, 0.4404, 0.7778], ["Sr", 0.3546, 0.6458, 0.8927], ["O", 0.1939, 0.4963, 0.5168], ["Sr", 0.493, 0.9108, 0.7132], ["O", 0.2901, 0.8281, 0.5316], ["O", 0.4402, 0.1456, 0.4078], ["Sr", 0.4094, 0.0122, 0.487], ["O", 0.9459, 0.3404, 0.8063], ["Sr", 0.5838, 0.3447, 0.5796], ["O", 0.8235, 0.2251, 0.5247], ["Sr", 0.8802, 0.3484, 0.737], ["Sr", 0.0388, 0.4483, 0.911], ["O", 0.0427, 0.9289, 0.6956], ["O", 0.3067, 0.3425, 0.5779], ["O", 0.4714, 0.424, 0.5096], ["O", 0.2344, 0.2809, 0.9782], ["Sr", 0.0326, 0.6784, 0.7], ["Sr", 0.3055, 0.6166, 0.5843], ["Ti", 0.305, 0.2527, 0.8663], ["Sr", 0.0308, 0.8499, 0.8633], ["O", 0.1218, 0.1658, 0.646], ["O", 0.3104, 0.9315, 0.6563], ["Sr", 0.3443, 0.636, 0.4759], ["Sr", 0.1592, 0.4656, 0.7985], ["O", 0.8089, 0.7547, 0.8752], ["O", 0.7094, 0.2378, 0.4073], ["O", 0.3509, 0.8213, 0.9526], ["O", 0.818, 0.5848, 0.7218], ["O", 0.1524, 0.6727, 0.432], ["O", 0.6047, 0.5676, 0.8936], ["O", 0.3391, 0.3951, 0.8974], ["Ti", 0.1057, 0.8754, 0.5388], ["O", 0.2475, 0.186, 0.5053], ["O", 0.481, 0.2348, 0.6384], ["O", 0.3615, 0.8314, 0.4328], ["O", 0.7698, 0.9098, 0.5468], ["O", 0.87, 0.7117, 0.6386], ["O", 0.648, 0.5475, 0.4068], ["Ti", 0.306, 0.3498, 0.5252], ["O", 0.5522, 0.3482, 0.9798], ["Ti", 0.9377, 0.2227, 0.8477], ["O", 0.8578, 0.9518, 0.4063], ["Sr", 0.2507, 0.3584, 0.6747], ["O", 0.3548, 0.072, 0.9564], ["O", 0.5382, 0.8448, 0.8925], ["Sr", 0.5953, 0.3224, 0.9077], ["O", 0.2616, 0.9022, 0.8818], ["O", 0.7054, 0.8467, 0.9569], ["O", 0.7704, 0.1933, 0.6171], ["Sr", 0.9844, 0.2572, 0.5864], ["Sr", 0.4862, 0.247, 0.7594], ["O", 0.0883, 0.0196, 0.5705], ["Ti", 0.6877, 0.7247, 0.912], ["O", 0.9046, 0.3416, 0.4347], ["Sr", 0.0034, 0.5293, 0.4738], ["O", 0.5329, 0.6547, 0.7173], ["O", 0.1474, 0.0508, 0.4075], ["O", 0.8115, 0.6236, 0.95], ["O", 0.0367, 0.7177, 0.5651], ["O", 0.8308, 0.3248, 0.8811], ["Sr", 0.776, 0.5333, 0.8362], ["O", 0.0284, 0.9129, 0.4915], ["Ti", 0.7033, 0.0736, 0.5306], ["Ti", 0.1884, 0.0374, 0.6821], ["O", 0.6457, 0.0813, 0.9783], ["O", 0.772, 0.597, 0.4942], ["O", 0.1107, 0.6077, 0.8609]]}, "definitions": "The barrier for holes is the channel's valence edge less the insulator's, and that for electrons is the insulator's conduction edge less the channel's. By our own rule, the glass's valence edge passes over one filled level for every 20 anions, which in oxides usually puts it 0.2 to 0.7 eV under the highest, and with nitrogen can put it further. Its conduction edge passes over up to as many empty levels that are spread over fewer than ten atoms.", "run_times": ["r²SCAN and HSE06 on the channel's crystal in our DFT code (8 atoms): 9 s on 16 vCPUs (AMD EPYC).", "melt, quench and vibrations of the glass with PET-MAD, 6 runs (101 atoms): 1,499 to 1,997 s each on 4 vCPUs (AMD EPYC).", "r²SCAN relaxation of the glass in our DFT code, 6 runs (101 atoms): 167 to 757 s each on 16 vCPUs (AMD EPYC, Intel Xeon).", "levels of the glass in our DFT code, once with HSE06 and twice with dielectric-dependent PBE0, 6 runs (101 atoms): 287 to 1,269 s each on 16 vCPUs (AMD EPYC, Intel Xeon).", "melt and quench of the insulator on the channel with PET-MAD, 10 runs (233 atoms): 551 to 1,121 s each on 16 vCPUs (AMD EPYC, Intel Xeon).", "r²SCAN relaxation of the stack in our DFT code, 10 runs (233 atoms): 143 to 611 s each on 16 vCPUs (AMD EPYC, Intel Xeon)."]}